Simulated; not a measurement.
{"material": "amorphous SiO₂/largely crystalline HfO₂ with an oxide layer of 50% Be and 50% Ce", "family": "dipole layers between amorphous silica and largely crystalline hafnia", "design": {"dopant": "Be", "codopant": "Ce", "share": 50}, "added_cations_1e14_per_cm2": {"Be": 3.63, "Ce": 3.63}, "method": "Learned potentials made this structure. NEP89 quenched the two films, and PET-MAD relaxed them, and then, with every mass set to 25 u, melted the middle of the stack at 5000 K, held it at 3200 K for 4.5 ps, cooled it to 1400 K in 9 ps and then to 100 K, and relaxed it. r²SCAN at 500 eV (PAW, Γ point, dipole correction) then relaxed it for up to 12 steps, towards 0.12 eV/Å. Atoms tagged 0 stayed where the potentials put them, and those tagged 2 moved as one body. The undoped stacks' and crystalline oxides' values were calculated beforehand in the DFT code, with the same PAW files. A threshold shift is the vacuum step of a blank, which is the same stack with a layer of HfO₂, less this stack's.", "check_against_measurements": "This method missed its check: for six elements, differences between mean shifts were 0.32 V off, where 0.25 was allowed and predicting no change gives 0.44. That supports a large change's direction, and not its size. The other quantities are unchecked. No measured shift was compared for Be. No measured shift was compared for Ce.", "limits": "There is no silicon channel, gate metal or fixed charge, and the layer was put at the interface by hand. The potentials have no explicit long-range electrostatics. PET-MAD's energies favour large dipoles more than r²SCAN's do, so it probably exaggerates differences between layers. The slab's free faces can set its gap. The melt's height is fixed by an assumed volume for each oxide, which the added thickness mostly repeats.", "note": "This is one small glass. Its step scatters from glass to glass by 0.6 to 1.2 V, depending on the layer, so only the mean of many is a prediction. A state's shares are as the DFT code divides it among the atoms, and another division would give other shares.", "zero_of_the_shifts": "The blank only adds HfO₂ to HfO₂, which should shift nothing, yet its vacuum step lies 0.26 ± 0.05 V from that of the stack with no layer, for an unknown cause. So the zero of these shifts is unsure by about that much, and those from the blank were mostly more negative than the measured ones.", "threshold_shift_of_all_cells_V": {"mean": -0.338, "standard_error": 0.061, "cells": 125, "mean_from_the_stack_with_no_layer": -0.088}, "r2SCAN": {"vacuum_step_hafnia_less_silica_eV": -1.804, "slab_gap_eV": 1.461, "highest_filled_state_shares": {"O": 0.91, "Si": 0.0, "Hf": 0.04, "Be": 0.0, "Ce": 0.05}, "lowest_empty_state_shares": {"O": 0.04, "Si": 0.0, "Hf": 0.01, "Be": 0.0, "Ce": 0.95}, "threshold_shift_V": 0.659, "largest_force_left_eV_per_angstrom": 0.113, "dopants": {"Be": {"effective_coordination_number": 3.3, "oxygen_bond_angstrom": 1.592, "share_of_its_oxygens_on_Si": 0.42, "share_of_its_oxygens_on_Hf": 0.75}, "Ce": {"effective_coordination_number": 5.14, "oxygen_bond_angstrom": 2.24, "share_of_its_oxygens_on_Si": 0.24, "share_of_its_oxygens_on_Hf": 0.76}}, "Si_O_Si_bridges": 41, "oxygens_on_one_Si": 14, "O_O_bonds": 0}, "structure_from_the_learned_potentials": {"cell_angstrom": [10.5, 10.5, 29.0], "elements": "O O O O O O O O O Si O O Si Si O Si Si Si O O O O O O O Si O O O O O Si O O O O O O O O O O Si Si Si O Si O O O Si O O O Si Si O O Si Si Si O Si O Si Si O O Si O Si Si O Hf O O Hf Hf Hf O O Hf Hf O O O O Hf O O O O Hf Hf Hf Hf Hf O O O O Hf Hf O O O Hf O Hf O O O Hf Hf O O Hf O O Hf O Hf O O O Hf Hf O O O O O O Hf O O O O O O O O O O O O O O O O Be O O O Be Ce O Be O O Ce Ce Ce Be", "tags": "01101110110101000101001000100111001000011100110111111101000100000100111121112212122111121122111111222112222212221121222222121221111122122212111111111111111111111111", "positions_angstrom": [[2.528, 2.356, 7.996], [2.695, 7.604, 11.224], [2.124, 3.607, 12.31], [9.384, 2.866, 5.723], [5.307, 1.762, 13.558], [1.68, 8.676, 13.399], [8.149, 6.396, 14.634], [5.701, 1.542, 8.381], [5.696, 1.661, 10.98], [2.466, 8.452, 9.845], [9.777, 0.232, 5.993], [9.654, 7.927, 10.234], [1.121, 2.605, 8.77], [2.541, 2.491, 11.231], [4.651, 5.591, 5.454], [5.046, 5.304, 8.608], [5.757, 1.38, 6.769], [10.098, 9.446, 9.924], [10.267, 6.33, 7.809], [9.836, 10.005, 13.732], [6.161, 8.542, 8.111], [0.676, 4.146, 8.614], [0.488, 8.234, 15.461], [8.3, 8.687, 6.442], [2.06, 7.514, 8.594], [2.782, 2.344, 6.378], [0.268, 2.86, 18.967], [6.246, 7.569, 5.668], [6.214, 5.723, 7.576], [9.489, 10.404, 11.058], [1.243, 9.524, 9.979], [9.619, 6.589, 11.094], [2.756, 3.814, 5.69], [6.211, 10.37, 6.294], [8.316, 1.435, 12.837], [10.495, 1.789, 7.929], [9.468, 9.701, 8.448], [2.093, 6.323, 6.284], [4.251, 1.66, 6.155], [3.932, 9.074, 9.496], [1.243, 2.131, 10.304], [6.225, 8.369, 10.728], [6.706, 8.83, 6.614], [8.045, 3.649, 6.31], [2.562, 1.865, 16.125], [7.588, 9.42, 12.662], [3.29, 5.213, 6.272], [5.721, 7.652, 13.348], [3.678, 2.898, 10.142], [4.807, 6.618, 9.494], [4.799, 1.006, 12.198], [5.712, 4.014, 9.367], [5.027, 9.944, 12.392], [3.306, 3.265, 16.492], [1.117, 7.121, 7.323], [8.845, 10.439, 12.566], [1.428, 1.684, 5.729], [7.371, 4.934, 5.482], [9.78, 4.975, 8.575], [1.833, 7.29, 12.555], [6.162, 5.963, 5.971], [6.855, 2.518, 6.333], [9.676, 9.382, 6.877], [8.59, 4.231, 7.75], [10.389, 1.69, 6.297], [5.304, 8.171, 9.434], [3.717, 4.89, 7.802], [0.492, 8.458, 6.632], [6.164, 8.788, 12.29], [9.403, 5.33, 10.095], [5.192, 2.497, 9.662], [8.268, 5.478, 13.278], [3.545, 9.143, 23.546], [3.788, 4.421, 18.054], [0.102, 5.123, 15.922], [6.221, 2.281, 15.713], [1.796, 2.742, 23.116], [1.797, 7.992, 23.114], [7.097, 3.936, 16.609], [7.048, 6.702, 23.483], [3.757, 0.808, 15.67], [3.545, 5.328, 22.016], [5.296, 7.991, 23.115], [3.528, 0.425, 19.911], [1.884, 5.096, 18.088], [3.506, 2.89, 19.364], [3.692, 5.659, 19.885], [0.05, 0.078, 22.015], [10.245, 8.377, 19.627], [0.077, 6.852, 17.815], [0.044, 3.893, 23.54], [5.295, 9.458, 21.727], [1.897, 1.61, 19.445], [3.853, 9.522, 17.262], [7.046, 9.704, 18.068], [8.844, 1.81, 19.43], [7.25, 2.668, 13.869], [8.427, 3.487, 18.258], [0.047, 6.704, 23.482], [3.548, 1.453, 23.489], [1.797, 4.207, 21.724], [9.498, 6.886, 16.025], [5.317, 1.726, 19.47], [8.798, 9.462, 21.723], [1.798, 1.48, 21.534], [8.8, 6.733, 21.528], [8.796, 2.74, 23.109], [0.047, 9.145, 23.54], [5.358, 6.886, 19.406], [7.043, 3.891, 23.536], [5.293, 1.479, 21.528], [7.047, 1.452, 23.48], [8.833, 6.963, 19.258], [10.357, 4.609, 17.967], [5.296, 6.73, 21.531], [1.973, 1.03, 17.443], [5.294, 2.741, 23.11], [8.796, 4.21, 21.721], [8.802, 1.482, 21.527], [0.046, 5.327, 22.014], [1.799, 6.729, 21.531], [7.046, 0.075, 22.014], [4.958, 6.04, 17.636], [3.546, 3.894, 23.542], [8.423, 3.382, 15.303], [7.045, 5.327, 22.014], [3.546, 0.076, 22.02], [8.431, 5.756, 17.466], [5.772, 3.519, 18.243], [0.11, 0.48, 19.801], [7.056, 8.078, 19.301], [7.061, 5.484, 19.84], [1.799, 9.456, 21.722], [8.798, 7.994, 23.111], [7.04, 0.26, 19.86], [3.546, 6.702, 23.486], [0.047, 1.452, 23.486], [5.294, 4.208, 21.72], [1.93, 8.956, 17.958], [7.047, 9.143, 23.54], [10.284, 5.51, 19.845], [5.747, 8.758, 16.705], [4.096, 8.322, 18.92], [5.35, 0.416, 17.92], [5.888, 5.049, 15.481], [8.356, 6.574, 12.081], [8.638, 0.537, 17.852], [8.63, 8.46, 17.228], [3.206, 1.216, 11.993], [2.302, 6.401, 13.871], [7.074, 3.986, 19.269], [7.07, 2.71, 20.123], [0.485, 6.568, 11.992], [9.67, 4.622, 13.257], [2.087, 7.832, 14.867], [10.484, 9.628, 17.794], [3.347, 8.191, 15.757], [5.0, 1.586, 15.11], [1.409, 2.259, 15.075], [7.08, 4.425, 13.005], [1.796, 7.088, 19.23], [5.33, 6.994, 15.329], [1.035, 4.194, 14.077], [0.408, 9.119, 14.144]]}, "structure_after_r2SCAN": {"cell_angstrom": [10.5, 10.5, 29.0], "elements": "O O O O O O O O O Si O O Si Si O Si Si Si O O O O O O O Si O O O O O Si O O O O O O O O O O Si Si Si O Si O O O Si O O O Si Si O O Si Si Si O Si O Si Si O O Si O Si Si O Hf O O Hf Hf Hf O O Hf Hf O O O O Hf O O O O Hf Hf Hf Hf Hf O O O O Hf Hf O O O Hf O Hf O O O Hf Hf O O Hf O O Hf O Hf O O O Hf Hf O O O O O O Hf O O O O O O O O O O O O O O O O Be O O O Be Ce O Be O O Ce Ce Ce Be", "tags": "01101110110101000101001000100111001000011100110111111101000100000100111121112212122111121122111111222112222212221121222222121221111122122212111111111111111111111111", "positions_angstrom": [[2.528, 2.356, 7.996], [2.661, 7.558, 11.209], [2.093, 3.597, 12.299], [9.384, 2.866, 5.723], [5.272, 1.734, 13.526], [1.652, 8.667, 13.363], [8.086, 6.403, 14.586], [5.701, 1.542, 8.381], [5.673, 1.641, 10.965], [2.459, 8.443, 9.847], [9.777, 0.232, 5.993], [9.654, 7.927, 10.224], [1.121, 2.605, 8.77], [2.527, 2.484, 11.219], [4.651, 5.591, 5.454], [5.046, 5.304, 8.608], [5.757, 1.38, 6.769], [10.095, 9.446, 9.918], [10.267, 6.33, 7.809], [9.84, 10.062, 13.7], [6.161, 8.542, 8.111], [0.676, 4.146, 8.614], [0.436, 8.223, 15.403], [8.3, 8.687, 6.442], [2.06, 7.514, 8.594], [2.782, 2.344, 6.378], [0.221, 2.85, 18.875], [6.246, 7.569, 5.668], [6.214, 5.723, 7.576], [9.463, 10.404, 11.041], [1.24, 9.519, 9.991], [9.583, 6.593, 11.079], [2.756, 3.814, 5.69], [6.211, 10.37, 6.294], [8.299, 1.472, 12.794], [10.495, 1.789, 7.929], [9.468, 9.701, 8.448], [2.093, 6.323, 6.284], [4.251, 1.66, 6.155], [3.929, 9.067, 9.516], [1.231, 2.119, 10.299], [6.249, 8.39, 10.709], [6.706, 8.83, 6.614], [8.045, 3.649, 6.31], [2.518, 1.834, 16.062], [7.562, 9.454, 12.686], [3.29, 5.213, 6.272], [5.716, 7.631, 13.299], [3.671, 2.909, 10.149], [4.816, 6.618, 9.501], [4.766, 0.981, 12.166], [5.702, 4.012, 9.37], [4.99, 9.918, 12.364], [3.24, 3.238, 16.449], [1.117, 7.121, 7.323], [8.823, 10.469, 12.544], [1.428, 1.684, 5.729], [7.371, 4.934, 5.482], [9.78, 4.975, 8.575], [1.798, 7.266, 12.538], [6.162, 5.963, 5.971], [6.855, 2.518, 6.333], [9.676, 9.382, 6.877], [8.59, 4.231, 7.75], [10.389, 1.69, 6.297], [5.307, 8.172, 9.431], [3.717, 4.89, 7.802], [0.492, 8.458, 6.632], [6.161, 8.795, 12.27], [9.396, 5.325, 10.094], [5.181, 2.495, 9.651], [8.173, 5.494, 13.221], [3.485, 9.138, 23.472], [3.731, 4.406, 17.993], [0.04, 5.117, 15.858], [6.177, 2.266, 15.677], [1.736, 2.737, 23.042], [1.736, 7.986, 23.04], [7.055, 3.9, 16.556], [6.988, 6.697, 23.408], [3.72, 0.794, 15.61], [3.485, 5.322, 21.942], [5.236, 7.985, 23.04], [3.464, 0.413, 19.826], [1.825, 5.097, 18.026], [3.445, 2.889, 19.315], [3.64, 5.646, 19.811], [-0.011, 0.072, 21.941], [10.19, 8.379, 19.547], [0.018, 6.84, 17.749], [-0.016, 3.888, 23.466], [5.235, 9.452, 21.652], [1.848, 1.612, 19.386], [3.782, 9.524, 17.236], [6.989, 9.7, 17.995], [8.779, 1.805, 19.366], [7.192, 2.676, 13.81], [8.369, 3.481, 18.202], [-0.013, 6.698, 23.408], [3.487, 1.448, 23.414], [1.736, 4.202, 21.65], [9.438, 6.887, 15.97], [5.263, 1.734, 19.406], [8.738, 9.456, 21.648], [1.738, 1.475, 21.46], [8.739, 6.727, 21.454], [8.736, 2.735, 23.035], [-0.013, 9.14, 23.466], [5.303, 6.875, 19.335], [6.983, 3.886, 23.461], [5.233, 1.473, 21.454], [6.987, 1.446, 23.405], [8.764, 6.949, 19.198], [10.297, 4.597, 17.895], [5.236, 6.724, 21.457], [1.938, 0.992, 17.381], [5.234, 2.736, 23.035], [8.735, 4.205, 21.647], [8.742, 1.476, 21.452], [-0.015, 5.321, 21.94], [1.738, 6.724, 21.457], [6.986, 0.07, 21.939], [4.847, 6.058, 17.561], [3.486, 3.889, 23.468], [8.381, 3.364, 15.238], [6.985, 5.322, 21.94], [3.486, 0.071, 21.946], [8.373, 5.761, 17.408], [5.711, 3.524, 18.197], [0.047, 0.477, 19.721], [6.997, 8.071, 19.222], [7.002, 5.476, 19.764], [1.739, 9.45, 21.648], [8.737, 7.988, 23.036], [6.997, 0.26, 19.78], [3.486, 6.697, 23.412], [-0.014, 1.447, 23.412], [5.234, 4.203, 21.646], [1.864, 8.927, 17.914], [6.986, 9.138, 23.465], [10.232, 5.501, 19.774], [5.678, 8.739, 16.674], [4.034, 8.313, 18.886], [5.29, 0.416, 17.868], [5.857, 5.052, 15.457], [8.292, 6.595, 12.033], [8.584, 0.54, 17.778], [8.577, 8.47, 17.15], [3.175, 1.2, 11.973], [2.253, 6.388, 13.865], [7.014, 3.974, 19.208], [7.016, 2.708, 20.068], [0.426, 6.568, 12.016], [9.573, 4.635, 13.197], [2.036, 7.821, 14.832], [10.414, 9.645, 17.742], [3.28, 8.192, 15.729], [4.974, 1.554, 15.066], [1.364, 2.221, 15.013], [6.99, 4.436, 12.953], [1.741, 7.063, 19.159], [5.257, 6.999, 15.277], [0.932, 4.152, 14.019], [0.374, 9.118, 14.092]]}, "run_times": ["melt and quench of 2 cells with the learned potential PET-MAD, 64 runs (164 atoms): 2,115 to 5,025 s each on 4 vCPUs (AMD EPYC, Intel Xeon).", "r²SCAN relaxation, 128 runs (164 atoms): 393 to 2,494 s each on 16 vCPUs (AMD EPYC, Intel Xeon).", "HSE06 single point, 4 runs (164 atoms): 397 to 763 s each on 16 vCPUs (AMD EPYC)."]}